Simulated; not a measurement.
{"formula": "Cs3PaU2O9", "space_group": "P-3m1", "property": "band gap", "method": {"name": "HSE06, without phonons or spin–orbit coupling", "program": "dft", "known_error": "We have no test on such magnets, and in our tests on four magnetic dioxides of actinides HSE06 missed the measured gap by 0.3 eV on average."}, "notes": ["Spin–orbit coupling, which is left out, splits a partly filled f shell, and may change this gap markedly.", "The remaining notes are on the crystal's structure and ground state.", "Few compounds of Pa have been made, so a missing competing phase is likelier than usual.", "A partly filled 5f shell has several states in r²SCAN, and a calculation can end in one that is up to 0.1 eV per atom above the lowest, with another gap and another ranking of the magnetic orders.", "The ground state's moments on uranium are the spins alone, without the orbital moments that spin–orbit coupling brings. The real moments on uranium, and their order, may be quite different, or they may vanish.", "r²SCAN puts the filled 5f levels of uranium too high and the empty ones too low, so the real gap may be much wider than r²SCAN's, as it was by 1.5 to 2 eV in our tests of three dioxides.", "r²SCAN can choose the wrong magnetic order, or give one to a crystal that really has none."], "structure": {"cell": {"a": 6.223, "c": 7.622}, "sites": [["Cs", "1a", 0, 0, 0], ["Cs", "2d", "1/3", "2/3", 0.3327], ["Pa", "1b", 0, 0, 0.5], ["U", "2d", "1/3", "2/3", 0.8345], ["O", "3e", 0.5, 0, 0], ["O", "6i", 0.1676, 0.8324, 0.6679]], "relaxed_in": "r²SCAN", "starting_structure": "a calculated one from the Alexandria database"}, "values": {"band_gap_eV": 3.82, "gap_type": "indirect", "valence_top_at": "K", "conduction_bottom_at": "A", "least_direct_gap_eV": 3.86, "least_direct_gap_at": "A", "band_gap_with_spin_orbit_eV": null}, "ground_state": {"method": "r²SCAN", "program": "dft", "energy_above_hull_meV_per_atom": 2, "band_gap_eV": 1.7, "band_gap_with_spin_orbit_eV": 1.27, "magnetic_order": "antiferromagnetic"}, "notes_on_the_results": {"notes": ["HSE06 with spin–orbit coupling isn't set up here for magnets. The change that the coupling makes in r²SCAN would leave a gap of 3.40 eV, but what it does to this partly filled shell there needn't hold in HSE06."]}, "run_times": {"this_property": ["HSE06 single point with band energies, 2 runs (15 atoms, 36 k-points, bands at 3 k-points, spin-polarised): 3.9 to 4.8 min each on 16 vCPUs (Intel Xeon).", "PBEsol+U single point, 2 runs (15 atoms, 18 k-points, spin-polarised): 20 to 21 s each on 4 vCPUs (Intel Xeon).", "PBEsol+U search for the lowest filling of the orbitals (15 atoms, 18 k-points, spin-polarised, light settings): 60 s on 4 vCPUs (Intel Xeon).", "Together these used 2.5 vCPU-hours."]}}